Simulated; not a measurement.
{"formula": "La2Hf2O7", "space_group": "Fd-3m", "property": "point defect", "of": {"defect": "O vacancy", "site": ["O", "48f", 0.42, 0.125, 0.125]}, "method": {"name": "r²SCAN supercell at one k-point, searched from several starting structures in PBEsol, corrected for its size, and set against HSE06's band edges", "program": "VASP 6.6.1, with our DFT code for the band edges and the permittivity, and pydefect 0.10.1 for the correction", "known_error": "Seven anion vacancies' levels were 0.6 eV from measured ones on average; formation energies were 0.5 eV off for Schottky and Frenkel pairs, nearly all in halides, and a like calculation of neutral oxygen vacancies was 0.8 eV off."}, "notes": ["The remaining notes are on the crystal's structure and ground state.", "The gap in r²SCAN is typically 20 to 30% too narrow, by our tests."], "caution": "Some of these results are doubtful; see the notes after them.", "values": {"host_band_gap_eV": 5.98, "stable_charges": [2, 1, 0], "further_charges_may_be_stable": true, "transition_levels": [{"charges": "+2/+1", "above_valence_band_eV": 3.69, "below_conduction_band_eV": 2.29}, {"charges": "+1/0", "above_valence_band_eV": 4.41, "below_conduction_band_eV": 1.58}], "formation_energy_with_fermi_level_at_valence_band_top_eV": {"+2": -7.17, "+1": -3.48, "0": 0.93}, "formation_energy_with_fermi_level_in_mid_gap_eV": -1.19, "growth_for_these_energies": {"favours_the_defect": "most", "chemical_potentials_from_elements_at_0_K_eV": {"O": -5.97}, "in_equilibrium_with": ["solid Hf₆O (structure by analogy)", "solid La₂O₃ from the Materials Project"]}, "opposite_growth": {"chemical_potentials_from_elements_at_0_K_eV": {"O": -1.1}, "in_equilibrium_with": ["O₂ gas at 1000 K and 1 bar"], "adds_to_formation_energy_eV": 4.87}, "unpaired_electrons": {"+2": 0, "+1": 1, "0": 0}, "capture_of_a_carrier": {"charge_before": 1, "captures": "hole", "zero_phonon_line_eV": 3.69, "relaxation_energy_eV": 1.09, "mean_phonon_energy_meV": 49, "huang_rhys_factor": 22.1, "classical_barrier_to_nonradiative_capture_eV": 1.54, "emission_peak_if_radiative_eV": 2.6, "emission_width_at_300_K_eV": 0.64}}, "structure": {"origin_choice": 2, "cell": {"a": 10.773}, "sites": [["La", "16c", 0, 0, 0], ["Hf", "16d", 0.5, 0.5, 0.5], ["O", "8a", 0.125, 0.125, 0.125], ["O", "48f", 0.42, 0.125, 0.125]], "relaxed_in": "r²SCAN", "starting_structure": "a calculated one from the Materials Project"}, "ground_state": {"method": "r²SCAN", "program": "our DFT code", "energy_above_hull_meV_per_atom": 0, "magnetic_order": "none"}, "notes_on_the_results": {"notes": ["Charges from +2 to −4 were calculated, in a supercell of 88 atoms whose images lie 10.8 Å apart. There, at one mean-value k-point, away from Γ, VASP relaxed 17 defect structures with PBEsol, and then, with r²SCAN, the best at each charge that the defect held. A relaxation stops, often at its first step in the second functional, once it is predicted to gain under 4 meV more in the first or 8 meV in the second, and that gain is counted. One that runs out of steps may have up to 50 meV left. The size correction (after Kumagai and Oba) uses a static permittivity of 27. Of two sites it is on the one that is lowest at a charge of +2, by 1.58 eV in PBEsol. Its other charges were started only there, and on another site its levels may differ.", "Aligned by the mean electrostatic potential, HSE06's valence-band top lies 0.73 eV below r²SCAN's, and its conduction-band bottom 0.39 eV above r²SCAN's, whose gap is 4.86 eV with the supercell's settings. These values leave out spin–orbit coupling, which narrows the ground state's gap by 0.06 eV. Unless it is said below, a deep level stays put while those edges move, so its depth changes by that edge's shift.", "At a charge of +2, its 2 nearest Hf (at first 2.09 Å away) move about 0.25 Å outwards. At a charge of +1, with one unpaired electron and 51% of the atoms' spin on two Hf, its 2 nearest Hf (at first 2.09 Å away) move about 0.1 Å outwards. At a charge of 0, its 2 nearest Hf (at first 2.09 Å away) move by under 0.05 Å on average. At a charge of −2, its 2 nearest Hf (at first 2.09 Å away) move about 0.1 Å inwards. At a charge of −3, with one unpaired electron and 41% of the atoms' spin on two Hf, its 2 nearest Hf (at first 2.09 Å away) move about 0.2 Å inwards.", "At a charge of +1 the defect can capture a hole from the valence-band top, which frees 3.69 eV. The atoms then move, by 3.4 amu^½ Å in mass-weighted distance, and give 1.09 eV to phonons, so the emission peaks at 2.60 eV. Of that relaxation, 0.35 eV is the correction for the cell's size, mostly for the ions' polarisation beyond it. The motion and its forces are only those within the cell. By the forces that set off that motion, the phonons' mean energy is 49 meV, and so the Huang–Rhys factor is 22. That makes the band 0.55 eV wide at half its height in the cold, and 0.64 eV at 300 K. The two states' parabolas cross 1.5 eV up, which is the classical barrier to capture without light. Any error in HSE06's gap passes into these energies. Stiff modes rule the phonons' mean energy, so the Huang–Rhys factor is a lower bound. The hole is taken from its band's edge, though by this method it first traps itself in this crystal, by 0.57 eV, which would lower the zero-phonon line by as much. In our tests in GaN, this method's emission peaks were 0.15 to 0.9 eV too low.", "Much of the conduction-band bottom lies on La, whose 4f levels r²SCAN misplaces, so the defect's levels are less sure than usual. At a charge of −3 or −4 the defect has more electrons than its kind usually holds. The extra electrons may be trapped on the host's atoms beside it, and no run shows whether they would be lower if trapped far away.", "At a charge of −2, but for the move of the conduction-band bottom to HSE06's, electrons are bound hardly more deeply than in the perfect crystal, if at all, and may lie on the host. So that charge isn't counted. A charge more negative than −2 would be unusual for this defect, and isn't counted. Whether a charge more negative than 0 is stable isn't known, since that turns on an energy that this method can't give.", "These numbers aren't settled, and are only for information. With the Fermi level at the valence-band top, the formation energy came out at 5.95 eV at a charge of −1, 10.94 eV at −2, 16.14 eV at −3 and 21.38 eV at −4. Counted from the valence-band top, the runs put the level (0/−2) at 5.00 eV, the level (−2/−3) at 5.20 eV and the level (−3/−4) at 5.24 eV.", "O₂ is taken as no richer than at 1000 K and 1 bar, and all else is at 0 K. With the Fermi level less than 3.59 eV above the valence-band top its energy is below zero, so it would form until it had pushed the Fermi level back.", "HSE06 often makes so wide a gap too narrow, by a few tenths of an eV or, in the widest, by over 2 eV, so levels may lie further from one edge or both than is given, and one just inside the true gap may be missed. The edges' error also passes into the formation energies of charged states, and of those with a shallow or localised carrier.", "The remaining notes are on the crystal's structure and ground state.", "Learned potentials relaxed some other structures of this formula and put them higher, and DFT didn't calculate them, so one may still be lower."]}, "run_times": {"this_property": ["Our DFT code, HSE06 single point with band energies (22 atoms, 16 k-points, bands at 1 k-point): 55 s on 16 vCPUs (AMD EPYC).", "Our DFT code, r²SCAN single point with band energies (22 atoms, 4×4×4 k-mesh, bands at 4 k-points): 9 s on 4 vCPUs (AMD EPYC).", "Our DFT code, r²SCAN DFPT Γ-point phonons, permittivity and Born charges with their ground state (22 atoms, 3×3×3 k-mesh, further k-points of its own for the field's response): 45 s on 16 vCPUs (AMD EPYC).", "pydefect, finite-size charge corrections, 23 runs: 2 to 3 s each on 4 vCPUs, summing to 62 s.", "Its runs, timed or not, include those on the perfect crystal, and any on an element, but not those behind its hull of competing phases."]}}